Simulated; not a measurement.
{"formula": "Ba2LaFeO6", "space_group": "Fm-3m", "property": "band gap", "method": {"name": "HSE06, without phonons or spin–orbit coupling", "program": "dft", "known_error": "In our tests on 44 magnetic insulators of 3d metals, HSE06 missed the measured gap, mostly an edge of absorption, by 0.7 eV on average, and was usually too wide."}, "notes": ["Whether the gap is direct is judged in the zone of the magnetic cell, which is twice as large as the crystal's primitive cell and folds its bands.", "Excitations within a partly filled d shell can absorb light far below this gap.", "The remaining notes are on the crystal's structure and ground state.", "r²SCAN+U can choose the wrong magnetic order, or give one to a crystal that really has none."], "caution": "The crystal's structure or ground state is in some doubt; see the notes after the results.", "values": {"band_gap_eV": 2.66, "gap_type": "direct", "least_direct_gap_eV": 2.66, "sizes_of_the_largest_moments_within_atomic_spheres_μB": {"Fe": 2.81}}, "structure": {"cell": {"a": 8.406}, "sites": [["Ba", "8c", 0.25, 0.25, 0.25], ["La", "4a", 0, 0, 0], ["Fe", "4b", 0.5, 0.5, 0.5], ["O", "24e", 0.2767, 0, 0]], "relaxed_in": "r²SCAN+U (U = 2.5 eV on Fe)", "starting_structure": "a calculated one from the Alexandria database"}, "ground_state": {"method": "r²SCAN+U", "program": "dft", "energy_above_hull_meV_per_atom": 39, "band_gap_eV": 1.58, "magnetic_order": "antiferromagnetic"}, "notes_on_the_results": {"notes": ["The remaining notes are on the crystal's structure and ground state.", "In rougher runs, whose k-points may differ, another magnetic order has nearly the lowest one's energy, and a gap in r²SCAN+U that is about 0.5 eV narrower."]}, "run_times": {"this_property": ["HSE06 single point with band energies (20 atoms, 36 k-points, bands at 3 k-points, spin-polarised): 64 s on 16 vCPUs (AMD EPYC)."]}}